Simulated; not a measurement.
{"material": "amorphous Sb₄₃Si₁₉Se₂₈Te₁₀", "nominal_atomic_percent": {"Sb": 43.0, "Se": 28.0, "Si": 19.0, "Te": 10.0}, "how_its_cells_were_made": "A learned potential (a NEP) cooled 6 melts of about 100 atoms (starting temperature 1200 K) at 0.7 K/ps, under 0.3 GPa, and another, PET-MAD, annealed them. VASP, in r²SCAN+rVV10 without spin, then relaxed each glass's atoms and volume at 0 K. The melts were cooled under a load, which was chosen to bring six trial glasses near their measured densities. So fast a quench leaves more disorder than a real glass has, and the composition may really crystallise or unmix.", "cell": "Number 6 of 6. One cell's values scatter about the glass's.", "atoms_in_the_cell": {"Sb": 44, "Se": 28, "Si": 19, "Te": 10}, "structure": {"method": "A learned potential's quench, last relaxed in r²SCAN+rVV10 by our DFT code.", "cubic_cell_side_angstrom": 14.675, "positions_angstrom": {"Sb": [[10.56, 1.64, 12.62], [5.71, 11.3, 8.87], [12.58, 9.73, 9.11], [5.74, 13.79, 7.36], [4.14, 7.76, 9.05], [2.78, 1.28, 9.81], [13.86, 8.59, 2.0], [10.38, 0.78, 1.86], [7.3, 14.67, 3.37], [3.98, 10.0, 10.89], [5.93, 6.78, 3.48], [8.88, 9.98, 11.64], [5.96, 11.5, 14.16], [6.73, 10.72, 4.52], [6.61, 5.62, 11.06], [5.67, 4.19, 8.77], [9.7, 12.02, 5.91], [11.99, 9.02, 4.31], [8.33, 2.58, 1.02], [9.05, 11.86, 9.49], [13.09, 3.02, 13.1], [8.37, 10.91, 2.13], [3.24, 3.62, 13.35], [10.46, 4.62, 0.86], [9.39, 3.73, 5.11], [8.5, 13.9, 11.41], [2.73, 10.8, 5.97], [3.9, 7.6, 0.11], [10.92, 11.56, 3.34], [11.94, 10.09, 0.41], [3.59, 6.27, 12.26], [3.03, 0.41, 14.09], [8.79, 12.14, 13.74], [10.4, 8.77, 7.39], [1.08, 9.73, 10.51], [5.06, 9.36, 6.88], [7.06, 2.98, 3.54], [5.15, 13.17, 4.59], [0.88, 7.41, 12.27], [5.68, 1.58, 10.15], [5.68, 13.11, 11.74], [11.39, 13.65, 13.23], [8.77, 0.07, 5.79], [6.02, 3.1, 12.61]], "Se": [[11.21, 6.68, 11.45], [0.04, 0.97, 13.18], [8.8, 4.26, 10.11], [1.59, 6.22, 3.11], [14.27, 0.54, 8.19], [0.68, 2.94, 2.34], [1.03, 3.4, 6.32], [10.19, 8.17, 14.62], [12.94, 9.72, 12.69], [12.81, 13.69, 10.78], [1.08, 8.86, 6.33], [12.21, 2.66, 1.27], [4.6, 2.17, 6.05], [0.11, 12.09, 14.15], [3.54, 5.83, 6.16], [12.88, 5.22, 4.29], [13.88, 14.23, 2.06], [12.64, 1.5, 5.13], [13.65, 12.22, 5.78], [10.62, 1.36, 8.52], [13.41, 2.93, 10.38], [7.42, 6.61, 1.37], [3.1, 4.24, 9.43], [1.96, 14.62, 5.5], [0.64, 10.81, 3.06], [1.72, 8.95, 14.24], [0.31, 6.31, 8.53], [11.13, 6.26, 7.69]], "Si": [[11.31, 8.99, 11.27], [3.05, 3.71, 5.28], [10.01, 7.47, 3.66], [8.9, 8.34, 1.82], [3.46, 0.44, 7.25], [1.64, 8.22, 8.46], [11.64, 12.18, 9.32], [13.66, 14.08, 14.47], [10.72, 5.23, 3.4], [2.53, 4.12, 2.97], [0.72, 12.51, 1.65], [11.86, 12.91, 7.07], [10.46, 1.49, 4.38], [1.95, 5.03, 7.61], [0.49, 13.55, 6.88], [14.37, 5.02, 2.53], [9.89, 6.21, 9.62], [11.89, 1.28, 10.43], [12.24, 0.5, 7.12]], "Te": [[8.2, 8.05, 9.23], [3.14, 13.19, 1.54], [13.39, 6.01, 0.47], [4.42, 3.83, 1.29], [5.93, 0.17, 13.99], [2.55, 13.61, 11.71], [1.97, 12.19, 8.37], [4.75, 9.39, 3.02], [8.0, 7.45, 5.29], [6.11, 8.78, 13.41]]}}, "density": {"method": "The volume that VASP's r²SCAN+rVV10 gave after the learned potential's quench.", "known_error": "It was about 4% under the measured density in 32 chalcogenide glasses and films.", "g_per_cm3": 4.93}, "thermal_conductivity": {"method": "Calculated by the harmonic theory of Allen and Feldman, in r²SCAN+rVV10 without spin, by our plane-wave PAW DFT code. That relaxed the cell's atoms again at its volume, to 0.003 eV/Å, and found its force constants by perturbation theory, at 300 eV and Γ. They were interpolated to 4×4×4 wavevectors, with the long-ranged forces of the Born charges. A mode's diffusivity sums its couplings to the others by the heat flux, and we gave that sum's delta function a Gaussian's standard deviation of 0.4 meV, which is four spacings of the lower half of the modes. The modes have Bose–Einstein statistics, and the structure is frozen at every temperature. Anharmonicity, the long free paths of sound waves, any electrons' heat and a film's interfaces are left out.", "known_error": "It usually reads low, and it failed its check on changes. For about 35 chalcogenide glasses and films at room temperature, it gave a median of about 0.75 of the measured value, and 0.6 to 1.15 for eight in ten. Most bulk selenides read about 0.7, as did Ge₂Sb₂Te₅, the best-measured film, while one laboratory's films and two Te-rich glasses mostly read high. It followed the changes among bulk Ge–Ga–Se glasses, but among like tellurides it did worse than assuming none. Other temperatures are unchecked, and many such glasses soften or crystallise below 600 K.", "at_300_k_w_per_m_k": 0.128, "along_x_y_and_z_at_300_k_w_per_m_k": [0.12, 0.127, 0.135], "by_temperature_w_per_m_k": {"100 K": 0.118, "150 K": 0.124, "200 K": 0.126, "250 K": 0.127, "300 K": 0.128, "400 K": 0.128, "500 K": 0.129, "600 K": 0.129}}, "dielectric_response": {"method": "Perturbation theory in r²SCAN+rVV10 by our DFT code, on one shifted k-point, with the ions' part from the harmonic modes at Γ. One soft mode can dominate that part in a cell.", "known_error": "These weren't checked against measurements, and defect levels in a quenched cell's gap can inflate them. In 99 chalcogenide cells the electronic constant was a median 6% above that of a method in VASP, and the static one 9%. In this cell, the program warned that the k-points may be too few for this response.", "electronic_dielectric_constant": 15.4, "static_dielectric_constant": 22.9, "mean_born_charges_e": {"Sb": 0.75, "Se": -1.83, "Si": 1.96, "Te": -1.88}}, "run_times": ["r²SCAN+rVV10 relaxation, perturbation theory with a field and Allen–Feldman sums in our DFT code (101 atoms): 1,123 s on 16 vCPUs (AMD EPYC)."]}